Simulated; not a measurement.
{"formula": "Y2Ni3CuGe4", "space_group": "P-4m2", "property": "Bader charges", "method": {"name": "r²SCAN, with Bader's analysis of the density", "program": "our DFT code", "known_error": "In our tests on over 100 crystals, our DFT code's and VASP's mean charges of an element differed by 0.01 e in the median, and by about 0.3 e at most, in perchlorates, where our DFT code's match a calculation with all the electrons."}, "notes": ["Sites are numbered by element in the order of the structure's list, and are given only where an element's atoms differ by 0.05 e or more.", "A Bader charge is not an oxidation state: in a salt it's usually smaller, and in an alloy it also counts how the atoms share the space.", "Our own script averages the atoms' charges, and gives any maximum of the density on a bond between two like atoms of a non-metal or metalloid to those atoms.", "Electrons between the atoms, as in an electride, count as an atom's unless the density has a maximum there."], "values": {"mean_charges_e": {"Y": 1.74, "Ni": -0.55, "Cu": -0.23, "Ge": -0.4}, "charges_of_unlike_sites_e": {"Ni1": -0.38, "Ni2": -0.63, "Ge1": -0.22, "Ge2": -0.22, "Ge3": -0.59}, "mean_basin_volumes_Å3": {"Y": 15.1, "Ni": 14.6, "Cu": 14.1, "Ge": 17.8}}, "structure": {"cell": {"a": 4.062, "c": 9.661}, "sites": [["Y", "2g", 0, 0.5, 0.2496], ["Ni", "1a", 0, 0, 0], ["Ni", "2g", 0, 0.5, 0.6231], ["Cu", "1b", 0.5, 0.5, 0], ["Ge", "1c", 0.5, 0.5, 0.5], ["Ge", "1d", 0, 0, 0.5], ["Ge", "2g", 0, 0.5, 0.8649]], "relaxed_in": "r²SCAN", "starting_structure": "a calculated one from the Alexandria database"}, "ground_state": {"method": "r²SCAN", "program": "our DFT code", "energy_above_hull_meV_per_atom": 0, "magnetic_order": "none"}, "run_times": {"this_property": ["Our DFT code, r²SCAN single point with Bader charges (10 atoms, 576 k-points): 54 s on 4 vCPUs (AMD EPYC)."]}}